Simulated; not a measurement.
{"formula": "Cs2SnAs2", "space_group": "Ibam", "property": "relaxed structure and formation energy", "method": {"name": "r²SCAN+rVV10", "program": "dft", "known_error": "On compounds with a large volume per atom in our tests, it missed measured formation enthalpies by 0.06 eV per atom and volumes by 1.7% on average. Its competing phases and elements may have used one too. Put on one zero, their energies agreed within 0.13 meV per atom in nine of ten, but about one magnetic run in fifty ended in another state."}, "notes": ["A learned potential took the relaxation's first steps, and DFT finished it. No distortion of lower symmetry was looked for, except any that an order of spins or orbitals brings, so the crystal may be unstable against one.", "The values with spin–orbit coupling rest on a further run, with no atom moved. All the others leave it out.", "The hull is built from a list of measured and predicted phases of these elements, in the same method. Most of those were relaxed by a learned potential and then loosely by DFT, which in a few left the potential's cell as it was.", "The formation energy is relative to bcc Cs, grey Sn and grey As.", "Our list of phases has no other structure of this formula, so none was compared.", "The gap in r²SCAN+rVV10 is typically 20 to 30% too narrow, by our tests."], "caution": "Some of these results are doubtful; see the notes after them.", "structure": {"cell": {"a": 7.707, "b": 14.698, "c": 6.932}, "sites": [["Cs", "8j", 0.1598, 0.3531, 0], ["Sn", "4a", 0, 0, 0.25], ["As", "8j", 0.1758, 0.099, 0]], "relaxed_in": "r²SCAN+rVV10", "before_relaxation": {"source": "a measured one from the Crystallography Open Database", "space_group": "Ibam", "cell": {"a": 7.733, "b": 14.657, "c": 6.953}, "sites": [["Cs", "8j", 0.16, 0.3529, 0], ["Sn", "4a", 0, 0, 0.25], ["As", "8j", 0.1748, 0.0982, 0]]}}, "values": {"formation_energy_eV_per_atom": -0.598, "energy_above_hull_meV_per_atom": 0, "cohesive_energy_eV_per_atom": 2.83, "band_gap_eV": 1.31, "gap_is_direct": false, "least_direct_gap_eV": 1.62, "density_g_per_cm3": 4.52, "volume_Å3_per_atom": 39.26, "magnetic_order": "none", "formation_energy_with_spin_orbit_eV_per_atom": -0.597, "band_gap_with_spin_orbit_eV": 1.32, "least_direct_gap_with_spin_orbit_eV": 1.62, "dimensions_of_bonding": 3, "is_polar": false, "nearest_neighbours_Å": {"Sn–As": 2.64, "Cs–As": 3.74}, "neighbours": {"Cs": "6 As at 3.74 to 4.04 Å and 2 Sn at 3.81 Å", "Sn": "4 As at 2.64 Å [SnAs₄ tetrahedron, angles 98 to 118°]", "As": "2 Sn at 2.64 Å (82° apart) and 6 Cs at 3.74 to 4.04 Å"}, "shortest_distances_of_other_pairs_Å": {"Sn–Sn": 3.47}, "lowest_mixture_of_other_formulas": [{"formula": "CsSnAs", "space_group": "Pnma", "share_of_atoms": 0.6, "formation_energy_eV_per_atom": -0.512, "structure_is_by_analogy": true}, {"formula": "CsAs", "space_group": "P2_12_12_1", "share_of_atoms": 0.4, "formation_energy_eV_per_atom": -0.621, "structure_is_by_analogy": true}], "energy_above_that_mixture_meV_per_atom": -42}, "measured": ["Measured at an unlisted temperature: a = 7.733 Å, b = 14.657 Å and c = 6.953 Å (Eisenmann and Klein, Journal of the Less Common Metals, 1991; COD 1008524). The relaxed volume is 0.4% smaller. In the measured cell, the relaxed fractional coordinates put every atom within 0.02 Å of its measured place.", "Measured: volume 39.40 Å³/atom (diffraction)."], "notes_on_the_results": {"notes": ["In a separate calculation of its elastic constants at 0 K, a strain lowered the structure's energy, so it came out mechanically unstable. These values are for it undistorted.", "The CsAs in the mixture lies 23 meV per atom below a measured form, which is in space group P-62m (COD 7222736).", "The relaxed crystal is itself among the listed phases, one from the Materials Project, and the Materials Project or the COD lists a sample in its space group.", "No moments survive from a start with parallel spins.", "The band gap is indirect, from the zone-boundary point k = (0, 1, 0) to Γ. The least direct gap lies at Γ. Here k is in the reciprocal axes of the conventional cell."]}, "run_times": {"relaxation_and_ground_state": ["r²SCAN+rVV10 single point, 2 runs (10 atoms): 8 s (16 k-points) and 18 s (32 k-points, spin-polarised) on 4 vCPUs (AMD EPYC).", "r²SCAN+rVV10 relaxation (10 atoms, 32 k-points, 6 steps): 26 s on 4 vCPUs (AMD EPYC).", "r²SCAN+rVV10 relaxation (10 atoms, 96 k-points, 2 steps): 9 s on 16 vCPUs (AMD EPYC).", "r²SCAN+rVV10 single point with band energies, 3 runs (10 atoms, 32 k-points): from 11 s (bands at 15 k-points) to 18 s (bands at 30 k-points) on 4 vCPUs (AMD EPYC), summing to 42 s.", "r²SCAN+rVV10 single point with band energies (10 atoms, 32 k-points, bands at 38 k-points): 12 s on 16 vCPUs (AMD EPYC).", "r²SCAN+rVV10+SOC single point with band energies (10 atoms, 16 k-points, bands at 11 k-points): 11 s on 16 vCPUs (AMD EPYC).", "Together these used 15 vCPU-minutes."]}}